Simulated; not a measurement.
{"formula": "CaCu4Ga8", "space_group": "I4/mmm", "property": "Bader charges", "method": {"name": "r²SCAN, with Bader's analysis of the density", "program": "our DFT code", "known_error": "In our tests on over 100 crystals, our DFT code's and VASP's mean charges of an element differed by 0.01 e in the median, and by about 0.3 e at most, in perchlorates, where our DFT code's match a calculation with all the electrons."}, "notes": ["A Bader charge is not an oxidation state: in a salt it's usually smaller, and in an alloy it also counts how the atoms share the space.", "Our own script averages the atoms' charges, and gives any maximum of the density on a bond between two like atoms of a non-metal or metalloid to those atoms.", "Electrons between the atoms, as in an electride, count as an atom's unless the density has a maximum there."], "structure": {"cell": {"a": 8.777, "c": 5.178}, "sites": [["Ca", "2a", 0, 0, 0], ["Cu", "8f", 0.25, 0.25, 0.25], ["Ga", "8i", 0.3466, 0, 0], ["Ga", "8j", 0.2798, 0.5, 0]], "relaxed_in": "r²SCAN", "starting_structure": "a calculated one from the Alexandria database"}, "values": {"mean_charges_e": {"Ca": 1.33, "Cu": -0.23, "Ga": -0.05}, "mean_basin_volumes_Å3": {"Ca": 13.3, "Cu": 13.7, "Ga": 16.4}}, "ground_state": {"method": "r²SCAN", "program": "our DFT code", "energy_above_hull_meV_per_atom": 51, "magnetic_order": "none"}, "run_times": {"this_property": ["Our DFT code, r²SCAN single point with Bader charges (13 atoms, 500 k-points): 38 s on 4 vCPUs (AMD EPYC)."]}}